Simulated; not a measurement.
{"formula": "KNa2SbF6", "space_group": "R3", "property": "Mössbauer parameters", "of": {"nucleus": "121Sb"}, "method": {"name": "r²SCAN", "program": "dft", "known_error": "In our tests its isomer shifts missed 16 measured ones by 0.5 mm/s on average, and its quadrupole couplings missed 83 measured ones of various elements, three of them Sb's, by 10% in the median."}, "notes": ["The parameters are for atoms at rest. Velocities are for the γ ray of 37.13 keV. The coupling is eQVzz, for the ground level's tabulated quadrupole moment Q of −543 mb (Stone, IAEA, INDC(NDS)-0833, 2021).", "The isomer shift is against InSb, from the density at the nucleus by a straight line that is fitted to the measured shifts of 16 sites. In our tests that line put InSb itself at +0.47 mm/s, and not at zero. How well it ranks similar crystals hasn't been tested.", "Spin–orbit coupling is left out, which can move the gradients at and beside Sb. In our tests it moved some heavy elements' by next to nothing, and Bi's in Bi₂Se₃ by over half.", "The remaining notes are on the crystal's structure and ground state.", "The gap of a halide in r²SCAN is typically 25 to 35% too narrow, by our tests."], "structure": {"cell": {"a": 6.116, "c": 14.17}, "sites": [["K", "3a", 0, 0, 0], ["Na", "3a", 0, 0, 0.2313], ["Na", "3a", 0, 0, 0.7433], ["Sb", "3a", 0, 0, 0.515], ["F", "9b", 0.0382, 0.3394, 0.8123], ["F", "9b", 0.1055, 0.6971, 0.2812]], "relaxed_in": "r²SCAN", "starting_structure": "a calculated one from the Alexandria database"}, "values": {"sites": {"Sb": {"isomer_shift_mm_per_s": -7.49, "quadrupole_coupling_mm_per_s": 10.28, "Vzz_1e21_V_per_m2": -23.4, "asymmetry": 0, "Vzz_axis": "along c"}}}, "ground_state": {"method": "r²SCAN", "program": "dft", "energy_above_hull_meV_per_atom": 35, "magnetic_order": "none"}, "notes_on_the_results": {"notes": ["By Löwdin's projections, Sb's valence shell holds 1.76 s and 1.52 p electrons, of which the p orbital along the axis of Vzz holds 0.63 electrons, and the two across it 0.45 each on average. These counts move charge from anions to cations, so they compare only between sites with like neighbours, and to about 0.03 electron. In our tests an imbalance of under 0.2 electron followed the gradient poorly. In a few test crystals an s electron was worth about −19 mm/s of shift, and a p electron +1."]}, "run_times": {"this_property": ["r²SCAN single point with electric field gradients (10 atoms, 7×7×7 k-mesh): 27 s on 4 vCPUs (Intel Xeon).", "r²SCAN single point (10 atoms, 7×7×7 k-mesh): 28 s on 4 vCPUs (Intel Xeon).", "Together these used 3.7 vCPU-minutes."]}}